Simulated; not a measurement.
{"formula": "Cd3P2", "space_group": "P4_2/nmc", "property": "relaxed structure and ground state", "method": {"name": "r²SCAN+D4", "program": "dft", "in_general": "The crystal is relaxed with density functional theory in a plane-wave PAW code, using r²SCAN+D4, with spin. That is r²SCAN, a meta-GGA functional, with the D4 correction for dispersion forces. DFT starts from a learned potential's guess (PET-MAD or PET-OMat) where that lies near the starting structure, and from the starting structure too where the guess goes far. A few collinear magnetic orders are tried wherever a moment survives, and the relaxation keeps the starting symmetry unless such an order lowers it. All this is at 0 K, for perfectly ordered crystals, without zero-point energy, spin–orbit coupling or a Hubbard U. D4 adds an attraction between pairs of atoms, whose strength goes by their elements, their numbers of neighbours and their estimated charges, and a term for triples. For many elements the pairs' strength can change abruptly with the number of neighbours, which put steps of up to 40 meV per atom in the energies of their measured crystals as we scaled the cells. Such steps turned up with Be, Na, Mg, K, Ca, Cr, Mn, Fe, Co, Ni, Rb, Sr, Tc, Ru, Pd, In, Sn, Cs, Ba, Eu, Re, Os, Tl and Pb, though seldom with some of them. Smaller ones, of up to about 7 meV per atom, also turned up with some of the other elements, most often Mo and W.", "caveats": ["This is the tetragonal Cd₃P₂, of the Zn₃P₂ type. It has also been described as cubic."]}, "values": {"volume_Å3_per_atom": 23.51, "density_g_per_cm3": 5.64, "formation_energy_eV_per_atom": -0.14, "band_gap_eV": 0.41, "least_direct_gap_eV": 0.41, "magnetic_order": "none"}, "structure": {"origin_choice": 2, "cell": {"a": 8.751, "c": 12.283}, "sites": [["Cd", "8g", 0.25, 0.0392, 0.1321], ["Cd", "8g", 0.25, 0.5067, 0.3993], ["Cd", "8g", 0.25, 0.5352, 0.8513], ["P", "4c", 0.75, 0.25, 0.0072], ["P", "4d", 0.25, 0.25, 0.4906], ["P", "8f", 0.0073, 0.9927, 0.25]], "relaxed_in": "r²SCAN+D4", "starting_structure": "a calculated one from the Materials Project", "before_relaxation": {"space_group": "P4_2/nmc", "origin_choice": 2, "cell": {"a": 8.803, "c": 12.35}, "sites": [["Cd", "8g", 0.25, 0.0389, 0.1323], ["Cd", "8g", 0.25, 0.5069, 0.4002], ["Cd", "8g", 0.25, 0.5353, 0.8505], ["P", "4c", 0.75, 0.25, 0.0078], ["P", "4d", 0.25, 0.25, 0.4909], ["P", "8f", 0.0075, 0.9925, 0.25]]}}, "notes_on_the_results": {"notes": ["Relaxed Cd₃P₂: space group P4_2/nmc, 40 atoms in the primitive cell, 23.51 Å³ per atom, 5.64 g/cm³", "Neighbours: Cd1 has 4 P (1 at 2.53, 2 at 2.60 and 1 at 3.05 Å) [CdP₄ tetrahedron, uneven bonds, angles 100 to 120°]. Cd2 has 4 P (2 at 2.51 and 2 at 2.81 Å) [CdP₄ tetrahedron, uneven bonds, angles 98 to 122°]. Cd3 has 4 P (1 at 2.56, 2 at 2.60 and 1 at 3.03 Å) [CdP₄ tetrahedron, uneven bonds, angles 99 to 120°]. P1 has 6 Cd (2 at 2.51, 2 at 2.56 and 2 at 3.05 Å). P2 has 6 Cd (2 at 2.51, 2 at 2.53 and 2 at 3.03 Å). P3 has 6 Cd (4 at 2.60 and 2 at 2.81 Å). The shortest Cd–Cd distance is 3.31 Å.", "Formation energy: −0.140 eV per atom, from hcp Cd (space group P6_3/mmc) and black P (space group Cmce; measured enthalpies usually start from red P or else from white P, which lies higher).", "Magnetism: no moments survive from a start with parallel spins.", "Band gap (r²SCAN+D4): 0.41 eV, direct, at Γ."]}, "run_times": {"this_calculation": ["The learned potential PET-MAD, first guess at the structure, which DFT may not use (40 atoms): 13 s on 4 vCPUs (AMD EPYC).", "r²SCAN+D4 single point, 3 runs (40 atoms): from 16 s (18 k-points, spin-polarised) to 23 s (75 k-points) on 16 vCPUs (AMD EPYC), summing to 62 s.", "r²SCAN+D4 relaxation (40 atoms, 36 k-points, 4 steps): 17 s on 16 vCPUs (AMD EPYC).", "r²SCAN+D4 single point with band energies, 2 runs (40 atoms, 36 k-points): 31 s (bands at 33 k-points) and 38 s (bands at 3 k-points) on 16 vCPUs (AMD EPYC).", "Together these used 40 vCPU-minutes."]}}